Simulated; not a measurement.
{"formula": "Sr2PdCu3Ga4", "space_group": "P-4m2", "property": "plasma frequency and Fermi velocity", "method": {"name": "r²SCAN", "program": "The DFT code and BoltzTraP2 26.3.1", "known_error": "In our tests on 28 metals, its plasma frequencies missed the measured ones by 13% in the median and were mostly too high, most of all in the magnets Fe and FeSn, at 1.7 and 2.6 times the measured."}, "notes": ["BoltzTraP2 interpolated the bands from 680 irreducible k-points. The sums over the Fermi surface are at 300 K, without spin–orbit coupling. The plasma frequency is Drude's, unscreened. All electrons are taken to have one mean free path λ, which isn't calculated. Correlations that make electrons heavier are left out."], "structure": {"cell": {"a": 4.287, "c": 10.358}, "sites": [["Sr", "2g", 0, 0.5, 0.2513], ["Pd", "1a", 0, 0, 0], ["Cu", "1b", 0.5, 0.5, 0], ["Cu", "2g", 0, 0.5, 0.6285], ["Ga", "1c", 0.5, 0.5, 0.5], ["Ga", "1d", 0, 0, 0.5], ["Ga", "2g", 0, 0.5, 0.8756]], "relaxed_in": "r²SCAN", "starting_structure": "a calculated one from the Alexandria database"}, "values": {"plasma_frequency_eV": 5.36, "rms_fermi_velocity_1e5_m_per_s": 6.51, "resistivity_times_mean_free_path_1e-16_ohm_m2": 12.0, "lowest_plasma_frequency_eV": 4.03, "highest_plasma_frequency_eV": 5.92, "resistivity_times_mean_free_path_along_best_axis_1e-16_ohm_m2": 9.68, "resistivity_times_mean_free_path_along_worst_axis_1e-16_ohm_m2": 23.4}, "ground_state": {"method": "r²SCAN", "program": "dft", "energy_above_hull_meV_per_atom": 51, "magnetic_order": "none"}, "notes_on_the_results": {"notes": ["The plasma frequency is 5.92 eV in the ab plane and 4.03 along c, with a root mean square of 5.36. On their own k-mesh, these sums have 0.49 states per eV and atom at the Fermi level.", "The resistivity times λ is 9.68 × 10⁻¹⁶ Ω m² in the ab plane and 23.4 along c, with a harmonic mean of 12.0."]}, "run_times": {"this_property": ["r²SCAN single point with band energies (10 atoms, 256 k-points, bands at 50 k-points): 31 s on 4 vCPUs (AMD EPYC).", "r²SCAN single point with band energies, 6 runs (10 atoms, 256 k-points): from 15 s (bands at 126 k-points) to 47 s (bands at 320 k-points) on 16 vCPUs, summing to 3.2 min.", "BoltzTraP2, band interpolation and Boltzmann transport, 4 runs (10 atoms, 8 bands): from 6 s (50 irreducible k-points) to 10 s (680 irreducible k-points) on 4 vCPUs (Intel Xeon), summing to 30 s.", "Together these used 55 vCPU-minutes."]}}